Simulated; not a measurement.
{"formula": "Cu2HgO4", "space_group": "I4_1/amd", "property": "relaxed structure and formation energy", "method": {"name": "r²SCAN", "program": "dft", "known_error": "On oxides and halides in our tests, it missed measured formation enthalpies by 0.07 eV per atom and volumes by 1% on average. Its competing phases and elements may have used one too. Put on one zero, their energies agreed within 0.13 meV per atom in nine of ten, but about one magnetic run in fifty ended in another state."}, "notes": ["A learned potential took the relaxation's first steps, and DFT finished it. No distortion of lower symmetry was looked for, except any that an order of spins or orbitals brings, so the crystal may be unstable against one.", "The values with spin–orbit coupling rest on a further run, with no atom moved. All the others leave it out.", "The hull is built from a list of measured and predicted phases of these elements, in the same method. Most of those were relaxed by a learned potential and then loosely by DFT, which in a few left the potential's cell as it was.", "In our tests the cohesive energies of 22 transition metals missed by 0.4 eV per atom on average, and a compound carries its elements' errors in proportion.", "The formation energy is relative to fcc Cu, solid Hg and O₂ molecules.", "r²SCAN binds monovalent Cu in oxides too weakly against divalent Cu and the metal, by about 0.1 eV for each Cu atom in our test against measurement. So it makes Cu₂O unstable against CuO and Cu, though the real one is stable.", "In our tests on oxides and fluorides of Cu or Ag that is beyond divalent, the gap in r²SCAN was typically 45 to 65% narrower than HSE06's, which may itself be too wide."], "caution": "Some of these results are doubtful; see the notes after them.", "values": {"formation_energy_eV_per_atom": -0.523, "energy_above_hull_meV_per_atom": 40, "cohesive_energy_eV_per_atom": 3.32, "band_gap_eV": 0.68, "gap_is_direct": false, "least_direct_gap_eV": 1.12, "density_g_per_cm3": 7.47, "volume_Å3_per_atom": 12.45, "magnetic_order": "none", "formation_energy_with_spin_orbit_eV_per_atom": -0.523, "band_gap_with_spin_orbit_eV": 0.67, "least_direct_gap_with_spin_orbit_eV": 1.12, "dimensions_of_bonding": 3, "is_polar": false, "nearest_neighbours_Å": {"Cu–O": 1.83, "Hg–O": 2.24}, "neighbours": {"Cu": "4 O at 1.83 Å [CuO₄ square, angles 83 to 97°]", "Hg": "4 O at 2.24 Å [HgO₄, with angles of 85 and 123°]", "O": "2 Cu at 1.83 Å (96° apart) and 1 Hg at 2.24 Å"}, "shortest_distances_of_other_pairs_Å": {"Cu–Cu": 2.73, "Cu–Hg": 3.38}, "lowest_mixture_of_other_formulas": [{"formula": "Cu3O4", "space_group": "P2_1/c", "share_of_atoms": 0.667, "formation_energy_eV_per_atom": -0.668, "structure_is_by_analogy": true}, {"formula": "HgO", "space_group": "Pnma", "share_of_atoms": 0.286, "formation_energy_eV_per_atom": -0.403, "structure_is_from": "the Materials Project"}, {"formula": "O2", "space_group": "C2/m", "share_of_atoms": 0.048, "formation_energy_eV_per_atom": -0.028, "structure_is_from": "the Materials Project"}], "energy_above_that_mixture_meV_per_atom": 40}, "structure": {"origin_choice": 2, "cell": {"a": 5.452, "c": 11.724}, "sites": [["Cu", "8c", 0, 0, 0], ["Hg", "4b", 0, 0.25, 0.375], ["O", "16h", 0, 0.0283, 0.7651]], "relaxed_in": "r²SCAN", "before_relaxation": {"source": "a guess, made by putting other elements into another crystal's structure, and relaxing or resizing it with learned potentials", "space_group": "I4_1/amd", "origin_choice": 2, "cell": {"a": 5.436, "c": 11.879}, "sites": [["Cu", "8c", 0, 0, 0], ["Hg", "4b", 0, 0.25, 0.375], ["O", "16h", 0, 0.0263, 0.7651]]}}, "notes_on_the_results": {"notes": ["With a gap as narrow as this crystal's, r²SCAN can put the wrong valley lowest, as it does in Ge.", "Through its 4 O, Cu shares edges with 2 Cu, and corners with 4 Hg. Through its 4 O, Hg shares corners with 8 Cu.", "Another structure of this formula, one built by analogy with a form of Cu₂CdO₄, in space group I4_1/a, lies 40 meV per atom below the crystal. That structure has a formation energy of −0.562 eV per atom and 11.1 Å³ per atom, and is listed with 14 atoms in its primitive cell. On its own mesh of k-points, that structure's gap is 0.5 eV in r²SCAN (a full calculation, which looks between those k-points, may find it up to 1 eV narrower, or closed).", "The relaxed crystal is itself among the listed phases, one built by analogy with a form of Cu₂ZnO₄.", "No lower state came from starting with parallel or opposed spins.", "The band gap is indirect, from Γ to a point near k = (0.47, 0.47, 0). The least direct gap lies at a point near k = (0.48, 0.31, 0.51). Here k is in the reciprocal axes of the conventional cell."]}, "run_times": {"relaxation_and_ground_state": ["The learned potential PET-MAD, first guess at the structure, which DFT may not use (14 atoms): 14 s on 4 vCPUs (AMD EPYC).", "r²SCAN single point, 5 runs (14 atoms): from 6 s (75 k-points) to 12 s (256 k-points) on 4 vCPUs (AMD EPYC), summing to 45 s.", "r²SCAN single point (14 atoms, 147 k-points, spin-polarised, light settings): 9 s on 16 vCPUs (AMD EPYC).", "r²SCAN relaxation (14 atoms, 147 k-points, 4 steps): 15 s on 4 vCPUs (AMD EPYC).", "r²SCAN single point with band energies, 3 runs (14 atoms, 147 k-points): from 10 s (bands at 23 k-points) to 17 s (bands at 71 k-points) on 4 vCPUs (AMD EPYC), summing to 38 s.", "r²SCAN+SOC single point with band energies (14 atoms, 75 k-points, bands at 12 k-points): 8 s on 16 vCPUs (AMD EPYC).", "Together these used 12 vCPU-minutes."]}}